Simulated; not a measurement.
{"formula": "LaGa2Al6", "space_group": "P4/mmm", "property": "electric field gradients and quadrupole couplings", "method": {"name": "r²SCAN", "program": "dft", "known_error": "In our tests on 74 crystals, 83 quadrupole couplings of various elements lay typically 10% from the measured ones, and within 25% four times in five, though small ones can be far off."}, "notes": ["The gradients are for atoms at rest. Vzz is the tensor's principal value of largest size. A coupling is the size of eQVzz/h, for the isotope's tabulated quadrupole moment Q (Stone, IAEA, INDC(NDS)-0833, 2021). A site's number counts its element's sites in the structure's order."], "caution": "Some of these results are doubtful; see the notes after them.", "values": {"sites": {"La": {"Vzz_1e21_V_per_m2": 6.03, "asymmetry": 0.0, "isotope": "139La", "quadrupole_coupling_size_MHz": 30.0, "highest_NQR_line_MHz": 6.44}, "Ga": {"Vzz_1e21_V_per_m2": 2.01, "asymmetry": 0.0, "isotope": "69Ga", "quadrupole_coupling_size_MHz": 8.33, "highest_NQR_line_MHz": 4.16}, "Al1": {"Vzz_1e21_V_per_m2": 0.17, "asymmetry": 0.0, "Vzz_axis": "along c", "isotope": "27Al", "quadrupole_coupling_size_MHz": 0.616, "highest_NQR_line_MHz": 0.185}, "Al2": {"Vzz_1e21_V_per_m2": 0.11, "asymmetry": 0.0, "Vzz_axis": "along c", "isotope": "27Al", "quadrupole_coupling_size_MHz": 0.395, "highest_NQR_line_MHz": 0.118}, "Al3": {"Vzz_1e21_V_per_m2": -1.11, "asymmetry": 0.87, "Vzz_axis": "along c", "isotope": "27Al", "quadrupole_coupling_size_MHz": 3.93, "highest_NQR_line_MHz": 1.06}}}, "structure": {"cell": {"a": 4.149, "c": 9.641}, "sites": [["La", "1a", 0, 0, 0], ["Ga", "2h", 0.5, 0.5, 0.1298], ["Al", "1b", 0, 0, 0.5], ["Al", "1d", 0.5, 0.5, 0.5], ["Al", "4i", 0, 0.5, 0.2972]], "relaxed_in": "r²SCAN", "starting_structure": "a calculated one from the Alexandria database"}, "ground_state": {"method": "r²SCAN", "program": "dft", "energy_above_hull_meV_per_atom": 59, "magnetic_order": "none"}, "notes_on_the_results": {"notes": ["At Al2, a coarser mesh of k-points changes the gradient by 18%.", "By Löwdin's projections, Al1's p orbital along the axis of Vzz holds 0.66 electrons, and the two across it 0.67 each on average; Al2's p orbital along the axis of Vzz holds 0.64 electrons, and the two across it 0.67 each on average; Al3's p orbital along the axis of Vzz holds 0.73 electrons, and the two across it 0.66 each on average. These counts move charge from anions to cations, so they compare only between sites with like neighbours, and to about 0.03 electron. In our tests an imbalance of under 0.2 electron followed the gradient poorly.", "At La and Ga, a coarser mesh of k-points may change the gradient by up to a quarter, or by 0.04 × 10²¹ V/m² where it is small.", "Where the asymmetry is near 1, Vzz's sign and axis say little."]}, "run_times": {"this_property": ["r²SCAN single point with electric field gradients (9 atoms, 2,352 k-points): 8 s on 16 vCPUs (AMD EPYC).", "r²SCAN single point with electric field gradients (9 atoms, 1,152 k-points): 18 s on 4 vCPUs (AMD EPYC).", "r²SCAN single point (9 atoms, 576 k-points): 15 s on 4 vCPUs (AMD EPYC).", "Together these used 4.3 vCPU-minutes."]}}